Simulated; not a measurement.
{"formula": "Rh3IrB3", "space_group": "R-3", "property": "electric field gradients and quadrupole couplings", "method": {"name": "r²SCAN", "program": "dft", "known_error": "These runs use's own PAW data, which differ from the ground state's."}, "notes": ["The gradients are for atoms at rest. Vzz is the tensor's principal value of largest size. A coupling is the size of eQVzz/h, for the isotope's tabulated quadrupole moment Q (Stone, IAEA, INDC(NDS)-0833, 2021).", "Spin–orbit coupling is left out, which can move the gradients at and beside Ir. In our tests it moved some heavy elements' by next to nothing, and Bi's in Bi₂Se₃ by over half."], "caution": "Some of these results are doubtful; see the notes after them.", "structure": {"cell": {"a": 6.645, "c": 12.1}, "sites": [["Rh", "18f", 0.0537, 0.2803, 0.0975], ["Ir", "6c", 0, 0, 0.2959], ["B", "18f", 0.025, 0.5929, 0.0659]], "relaxed_in": "r²SCAN", "starting_structure": "a calculated one from the Alexandria database"}, "values": {"sites": {"Rh": {"Vzz_1e21_V_per_m2": -3.21, "asymmetry": 0.72}, "Ir": {"Vzz_1e21_V_per_m2": -0.81, "asymmetry": 0.0, "Vzz_axis": "along c", "isotope": "191Ir", "quadrupole_coupling_size_MHz": 16.0, "highest_NQR_line_MHz": 7.99}, "B": {"Vzz_1e21_V_per_m2": -0.6, "asymmetry": 0.53, "isotope": "11B", "quadrupole_coupling_size_MHz": 0.593, "highest_NQR_line_MHz": 0.31}}}, "ground_state": {"method": "r²SCAN", "program": "dft", "energy_above_hull_meV_per_atom": 61, "magnetic_order": "none"}, "notes_on_the_results": {"notes": ["By Löwdin's projections in the DFT code, Ir's d orbitals hold 7.80 electrons, and dxy + dx²−y² − (dxz + dyz)/2 − dz² is −0.24, with z along the axis of Vzz. These counts move charge from anions to cations, so they compare only between sites with like neighbours, and to about 0.03 electron. A positive imbalance makes Vzz more positive, but uneven p orbitals, which aren't counted, often outweigh it.", "The gradient at Ir is less sure than the known error says.", "At Rh and B, a coarser mesh of k-points may change the gradient by up to a quarter, or by 0.04 × 10²¹ V/m² where it is small."]}, "run_times": {"this_property": ["r²SCAN single point with electric field gradients (14 atoms, 1,350 k-points): 1.9 min on 4 vCPUs (Intel Xeon).", "r²SCAN single point with electric field gradients on a coarser k-mesh as a check (14 atoms, 640 k-points): 66 s on 4 vCPUs (Intel Xeon).", "r²SCAN single point (14 atoms, 640 k-points): 7 s on 16 vCPUs (AMD EPYC).", "Together these used 14 vCPU-minutes."]}}